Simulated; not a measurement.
{"formula": "NbIrGa", "space_group": "P-62m", "property": "relaxed structure and formation energy", "method": {"name": "r²SCAN", "program": "dft", "known_error": "On alloys and other crystals with few anions or none in our tests, it missed measured formation enthalpies by 0.05 eV per atom and volumes by 1.5% on average. Its competing phases and elements may have used any of our builds. Put on one zero, their energies agreed within 0.13 meV per atom in nine of ten, but about one magnetic run in fifty ended in another state."}, "notes": ["A learned potential took the relaxation's first steps, and DFT finished it. No distortion of lower symmetry was looked for, except any that an order of spins or orbitals brings, so the crystal may be unstable against one.", "The values with spin–orbit coupling rest on a further run, with no atom moved. All the others leave it out.", "The hull is built from a list of measured and predicted phases of these elements, in the same method. Most of those were relaxed by a learned potential and then loosely by DFT, which in a few left the potential's cell as it was.", "In our tests the cohesive energies of 22 transition metals missed by 0.4 eV per atom on average, and a compound carries its elements' errors in proportion.", "The states at the Fermi level are averaged over about 0.1 eV.", "A label such as Ir1 counts that element's sites, in the structure's order.", "The formation energy is relative to bcc Nb, fcc Ir and α-Ga.", "Our list of phases has no other structure of this formula, so none was compared."], "structure": {"cell": {"a": 7.431, "c": 2.911}, "sites": [["Nb", "3f", 0.3669, 0, 0], ["Ir", "1a", 0, 0, 0], ["Ir", "2d", "1/3", "2/3", 0.5], ["Ga", "3g", 0.7051, 0, 0.5]], "relaxed_in": "r²SCAN", "before_relaxation": {"source": "a calculated one from the Open Quantum Materials Database", "space_group": "P-62m", "cell": {"a": 7.479, "c": 2.931}, "sites": [["Nb", "3f", 0.366, 0, 0], ["Ir", "1a", 0, 0, 0], ["Ir", "2d", "1/3", "2/3", 0.5], ["Ga", "3g", 0.7039, 0, 0.5]]}}, "values": {"formation_energy_eV_per_atom": -0.635, "energy_above_hull_meV_per_atom": 0, "cohesive_energy_eV_per_atom": 6.1, "band_gap_eV": 0.0, "states_at_fermi_level_per_eV_per_atom": 0.37, "unenhanced_sommerfeld_coefficient_mJ_per_K2_per_mol_of_atoms": 0.88, "density_g_per_cm3": 12.7, "volume_Å3_per_atom": 15.47, "magnetic_order": "none", "formation_energy_with_spin_orbit_eV_per_atom": -0.63, "band_gap_with_spin_orbit_eV": 0.0, "states_at_fermi_level_with_spin_orbit_per_eV_per_atom": 0.39, "dimensions_of_bonding": 3, "is_polar": false, "nearest_neighbours_Å": {"Ir–Ga": 2.63, "Nb–Ir": 2.73}, "neighbours": {"Nb": "5 Ir (1 at 2.73 and 4 at 2.77 Å), 6 Ga (4 at 2.89 and 2 at 2.90 Å) and 2 Nb at 2.91 Å", "Ir1": "6 Ga at 2.63 Å, 3 Nb at 2.73 Å and 2 Ir at 2.91 Å", "Ir2": "3 Ga at 2.63 Å, 6 Nb at 2.77 Å and 2 Ir at 2.91 Å", "Ga": "4 Ir at 2.63 Å, 6 Nb (4 at 2.89 and 2 at 2.90 Å) and 2 Ga at 2.91 Å [anticuboctahedron]"}, "lowest_mixture_of_other_formulas": [{"formula": "Nb2IrGa3", "space_group": "P6_3/mmc", "share_of_atoms": 0.588, "formation_energy_eV_per_atom": -0.512, "structure_is_by_analogy": true}, {"formula": "NbIr3", "space_group": "P6_3/mmc", "share_of_atoms": 0.314, "formation_energy_eV_per_atom": -0.687, "structure_is_by_analogy": true}, {"formula": "Nb3Ga2", "space_group": "P4/mbm", "share_of_atoms": 0.098, "formation_energy_eV_per_atom": -0.449, "structure_is_from": "the Materials Project"}], "energy_above_that_mixture_meV_per_atom": -74}, "notes_on_the_results": {"notes": ["The NbIr₃ in the mixture lies 9 meV per atom below a measured form, which is in space group Pm-3m (COD 1538111).", "The relaxed crystal is itself among the listed phases, one from OQMD.", "No lower state came from starting with parallel spins."]}, "run_times": {"relaxation_and_ground_state": ["The learned potential PET-MAD, first guess at the structure, which DFT may not use (9 atoms): 16 s on 4 vCPUs (AMD EPYC).", "r²SCAN single point, 5 runs (9 atoms): from 11 s (300 k-points, light settings) to 19 s (833 k-points) on 4 vCPUs (AMD EPYC), summing to 80 s.", "r²SCAN relaxation (9 atoms, 325 k-points, 6 steps): 25 s on 4 vCPUs (AMD EPYC).", "r²SCAN single point with band energies (9 atoms, 378 k-points, bands at 156 k-points): 30 s on 4 vCPUs (AMD EPYC).", "r²SCAN single point with density of states (9 atoms, 160 k-points, 1,280-point k-mesh for the density of states): 21 s on 4 vCPUs (AMD EPYC).", "r²SCAN+SOC single point with density of states (9 atoms, 160 k-points, 1,280-point k-mesh for the density of states): 23 s on 16 vCPUs (AMD EPYC).", "Together these used 18 vCPU-minutes."]}}